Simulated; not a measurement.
{"formula": "KNaMoBr6", "space_group": "P-31c", "property": "band gap", "method": {"name": "HSE06, without phonons or spin–orbit coupling", "program": "dft", "known_error": "In our one test on a magnet of a 4d or 5d metal HSE06's gap was about 2 eV wider than the measured one, and in 44 magnetic insulators of 3d metals it missed by 0.7 eV on average."}, "notes": ["The least direct gap is taken within one spin.", "An atomic sphere holds only a third to three quarters of a 4d or 5d ion's spin.", "The remaining notes are on the crystal's structure and ground state.", "r²SCAN+U+rVV10 can choose the wrong magnetic order, or give one to a crystal that really has none."], "caution": "The crystal's structure or ground state is in some doubt; see the notes after the results.", "values": {"band_gap_eV": 1.16, "gap_type": "indirect", "valence_top_at": "M", "conduction_bottom_at": "Γ", "least_direct_gap_eV": 1.34, "least_direct_gap_at": "Γ", "sizes_of_the_largest_moments_within_atomic_spheres_μB": {"Mo": 1.53}}, "structure": {"cell": {"a": 7.225, "c": 13.032}, "sites": [["K", "2b", 0, 0, 0], ["Na", "2c", "1/3", "2/3", 0.25], ["Mo", "2d", "2/3", "1/3", 0.25], ["Br", "12i", 0.0378, 0.3855, 0.6359]], "relaxed_in": "r²SCAN+U+rVV10 (U = 2.7 eV on Mo)", "starting_structure": "a calculated one from the Alexandria database"}, "ground_state": {"method": "r²SCAN+U+rVV10", "program": "dft", "energy_above_hull_meV_per_atom": 76, "band_gap_eV": 0.73, "magnetic_order": "ferromagnetic"}, "notes_on_the_results": {"notes": ["Both edges belong to the majority spin.", "The remaining notes are on the crystal's structure and ground state.", "The gap in r²SCAN+U+rVV10 may be too narrow, but a U on Mo or W can also open a gap in a crystal that is really a metal."]}, "run_times": {"this_property": ["HSE06 single point with band energies (18 atoms, 18 k-points, bands at 2 k-points, spin-polarised): 1.7 min on 16 vCPUs (Intel Xeon).", "HSE06 single point with band energies (18 atoms, 18 k-points, bands at 2 k-points, spin-polarised): 50 s on 32 vCPUs (Intel Xeon).", "PBEsol+U single point, 2 runs (18 atoms, 2×2×2 k-mesh, spin-polarised): 13 to 14 s each on 4 vCPUs (Intel Xeon).", "PBEsol+U search for the lowest filling of the orbitals (18 atoms, 2×2×2 k-mesh, spin-polarised, light settings): 2.9 min on 4 vCPUs (Intel Xeon).", "Together these used 67 vCPU-minutes."]}}